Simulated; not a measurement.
{"formula": "LiNb3O8", "space_group": "P2_1/c", "property": "permittivity and refractive index", "units": {}, "notes": ["The starting structure is a measured one from the Crystallography Open Database, with 48 atoms in the primitive cell.", "A method without structure_from relaxed the crystal itself. Its time sums all of its runs on this crystal, with any search of magnetic orders. A method with structure_from starts from that ground state, whose runs its time leaves out, and so does one with relaxed_again_from, which then relaxes the crystal by its own method. Runs on elements and free atoms, which many crystals share, are mostly left out too. Machines differ, so like runs' times can differ severalfold. K-points are counted before symmetry."], "notes_on_several_methods": [{"methods": ["B3LYP", "HSE06", "HSE06+D3", "HSEsol", "PBE0", "r²SCAN0", "r²SCANh"], "note": "The force constants come from a coarser k-mesh than usual, and are corrected by the change that r²SCAN shows between the two."}, {"methods": ["B3LYP", "HSE06", "HSE06+D3", "HSEsol", "PBE0", "r²SCAN0", "r²SCANh"], "note": "Those differ slightly, which adds to the error of any difference between the runs, and can by itself fail a check."}], "caution": "Some of these results are doubtful; see the notes after them.", "calculated": {"the local density approximation": [{"method": "LDA", "program": "dft", "structure_from": "LDA", "calculation": "the dielectric response", "qualified_as": {"refractive index": "of the electrons alone, at long wavelengths", "birefringence": "of the electrons alone, at long wavelengths; in size"}, "caution": "Some of these results are doubtful; see the notes after them.", "values": {"static permittivity": 33.5, "electronic permittivity": 5.77, "refractive index": 2.4, "birefringence": 0.0981}, "details": {"static permittivity": "a mean over directions, with 34.6 along a, 36.4 across it in the plane of a and b, and 29.5 normal to that of the calculated P2_1/c cell", "electronic permittivity": "a mean over directions, with 5.67 along a, 5.98 across it in the plane of a and b, and 5.65 normal to that of the calculated P2_1/c cell", "refractive index": "a mean over directions, with 2.38 along a, 2.45 across it in the plane of a and b, and 2.38 normal to that of the calculated P2_1/c cell"}, "vCPU_hours": 0.57, "longest_run": "LDA DFPT Γ-point phonons, permittivity and Born charges with their ground state (48 atoms, 18 k-points, 18-point k-mesh for the density and further k-points of its own for the field's response): 2.1 min on 16 vCPUs (AMD EPYC)"}], "GGAs": [{"method": "BLYP", "program": "dft", "structure_from": "BLYP", "calculation": "the dielectric response", "qualified_as": {"refractive index": "of the electrons alone, at long wavelengths", "birefringence": "of the electrons alone, at long wavelengths; in size"}, "caution": "Some of these results are doubtful; see the notes after them.", "values": {"static permittivity": 40.1, "electronic permittivity": 5.38, "refractive index": 2.32, "birefringence": 0.138}, "details": {"static permittivity": "a mean over directions, with 42.7 along a, 45.6 across it in the plane of a and b, and 32 normal to that of the calculated P2_1/c cell", "electronic permittivity": "a mean over directions, with 5.27 along a, 5.66 across it in the plane of a and b, and 5.22 normal to that of the calculated P2_1/c cell", "refractive index": "a mean over directions, with 2.3 along a, 2.38 across it in the plane of a and b, and 2.28 normal to that of the calculated P2_1/c cell"}, "vCPU_hours": 0.5, "longest_run": "BLYP DFPT Γ-point phonons, permittivity and Born charges with their ground state (48 atoms, 18 k-points, 18-point k-mesh for the density and further k-points of its own for the field's response): 1.9 min on 16 vCPUs (AMD EPYC)"}, {"method": "PBE", "program": "dft", "structure_from": "PBE", "calculation": "the dielectric response", "qualified_as": {"refractive index": "of the electrons alone, at long wavelengths", "birefringence": "of the electrons alone, at long wavelengths; in size"}, "values": {"static permittivity": 38.1, "electronic permittivity": 5.5, "refractive index": 2.35, "birefringence": 0.123}, "details": {"static permittivity": "a mean over directions, with 40.9 along a, 41.7 across it in the plane of a and b, and 31.6 normal to that of the calculated P2_1/c cell", "electronic permittivity": "a mean over directions, with 5.4 along a, 5.76 across it in the plane of a and b, and 5.35 normal to that of the calculated P2_1/c cell", "refractive index": "a mean over directions, with 2.32 along a, 2.4 across it in the plane of a and b, and 2.31 normal to that of the calculated P2_1/c cell"}, "vCPU_hours": 13, "longest_run": "PBE DFPT Γ-point phonons, permittivity and Born charges with their ground state (48 atoms, 18 k-points, 6×6×6 k-mesh for the field's response in a reduced basis): 48 min on 16 vCPUs (AMD EPYC)"}, {"method": "PBEsol", "program": "dft", "structure_from": "PBEsol", "calculation": "the dielectric response", "qualified_as": {"refractive index": "of the electrons alone, at long wavelengths", "birefringence": "of the electrons alone, at long wavelengths; in size"}, "caution": "Some of these results are doubtful; see the notes after them.", "values": {"static permittivity": 35.6, "electronic permittivity": 5.68, "refractive index": 2.38, "birefringence": 0.107}, "details": {"static permittivity": "a mean over directions, with 37.5 along a, 38.6 across it in the plane of a and b, and 30.7 normal to that of the calculated P2_1/c cell", "electronic permittivity": "a mean over directions, with 5.58 along a, 5.91 across it in the plane of a and b, and 5.55 normal to that of the calculated P2_1/c cell", "refractive index": "a mean over directions, with 2.36 along a, 2.43 across it in the plane of a and b, and 2.35 normal to that of the calculated P2_1/c cell"}, "vCPU_hours": 0.64, "longest_run": "PBEsol DFPT Γ-point phonons, permittivity and Born charges with their ground state (48 atoms, 18 k-points, 18-point k-mesh for the density and further k-points of its own for the field's response): 2.4 min on 16 vCPUs (AMD EPYC)"}, {"method": "revPBE", "program": "dft", "structure_from": "revPBE", "calculation": "the dielectric response", "qualified_as": {"refractive index": "of the electrons alone, at long wavelengths", "birefringence": "of the electrons alone, at long wavelengths; in size"}, "caution": "Some of these results are doubtful; see the notes after them.", "values": {"static permittivity": 39.3, "electronic permittivity": 5.35, "refractive index": 2.31, "birefringence": 0.136}, "details": {"static permittivity": "a mean over directions, with 43.2 along a, 43.5 across it in the plane of a and b, and 31.3 normal to that of the calculated P2_1/c cell", "electronic permittivity": "a mean over directions, with 5.25 along a, 5.63 across it in the plane of a and b, and 5.18 normal to that of the calculated P2_1/c cell", "refractive index": "a mean over directions, with 2.29 along a, 2.37 across it in the plane of a and b, and 2.27 normal to that of the calculated P2_1/c cell"}, "vCPU_hours": 0.9, "longest_run": "revPBE DFPT Γ-point phonons, permittivity and Born charges with their ground state (48 atoms, 18 k-points, 18-point k-mesh for the density and further k-points of its own for the field's response): 3.4 min on 16 vCPUs (AMD EPYC)"}, {"method": "RPBE", "program": "dft", "structure_from": "RPBE", "calculation": "the dielectric response", "qualified_as": {"refractive index": "of the electrons alone, at long wavelengths", "birefringence": "of the electrons alone, at long wavelengths; in size"}, "caution": "Some of these results are doubtful; see the notes after them.", "values": {"static permittivity": 39.6, "electronic permittivity": 5.3, "refractive index": 2.3, "birefringence": 0.141}, "details": {"static permittivity": "a mean over directions, with 43.8 along a, 44.1 across it in the plane of a and b, and 30.9 normal to that of the calculated P2_1/c cell", "electronic permittivity": "a mean over directions, with 5.2 along a, 5.59 across it in the plane of a and b, and 5.12 normal to that of the calculated P2_1/c cell", "refractive index": "a mean over directions, with 2.28 along a, 2.36 across it in the plane of a and b, and 2.26 normal to that of the calculated P2_1/c cell"}, "vCPU_hours": 0.62, "longest_run": "RPBE DFPT Γ-point phonons, permittivity and Born charges with their ground state (48 atoms, 18 k-points, 18-point k-mesh for the density and further k-points of its own for the field's response): 2.3 min on 16 vCPUs (AMD EPYC)"}], "GGAs with dispersion forces": [{"method": "PBE+D3", "program": "dft", "structure_from": "PBE+D3", "calculation": "the dielectric response", "qualified_as": {"refractive index": "of the electrons alone, at long wavelengths", "birefringence": "of the electrons alone, at long wavelengths; in size"}, "values": {"static permittivity": 35.9, "electronic permittivity": 5.6, "refractive index": 2.37, "birefringence": 0.112}, "details": {"static permittivity": "a mean over directions, with 37.9 along a, 39.5 across it in the plane of a and b, and 30.3 normal to that of the calculated P2_1/c cell", "electronic permittivity": "a mean over directions, with 5.49 along a, 5.85 across it in the plane of a and b, and 5.46 normal to that of the calculated P2_1/c cell", "refractive index": "a mean over directions, with 2.34 along a, 2.42 across it in the plane of a and b, and 2.34 normal to that of the calculated P2_1/c cell"}, "vCPU_hours": 11, "longest_run": "PBE+D3 DFPT Γ-point phonons, permittivity and Born charges with their ground state (48 atoms, 18 k-points, 6×6×6 k-mesh for the field's response in a reduced basis): 41 min on 16 vCPUs (AMD EPYC)"}, {"method": "revPBE+D3", "program": "dft", "structure_from": "revPBE+D3", "calculation": "the dielectric response", "qualified_as": {"refractive index": "of the electrons alone, at long wavelengths", "birefringence": "of the electrons alone, at long wavelengths; in size"}, "caution": "Some of these results are doubtful; see the notes after them.", "values": {"static permittivity": 35.5, "electronic permittivity": 5.57, "refractive index": 2.36, "birefringence": 0.112}, "details": {"static permittivity": "a mean over directions, with 37.6 along a, 39.3 across it in the plane of a and b, and 29.5 normal to that of the calculated P2_1/c cell", "electronic permittivity": "a mean over directions, with 5.46 along a, 5.82 across it in the plane of a and b, and 5.43 normal to that of the calculated P2_1/c cell", "refractive index": "a mean over directions, with 2.34 along a, 2.41 across it in the plane of a and b, and 2.33 normal to that of the calculated P2_1/c cell"}, "vCPU_hours": 1.1, "longest_run": "revPBE+D3 DFPT Γ-point phonons, permittivity and Born charges with their ground state (48 atoms, 18 k-points, 18-point k-mesh for the density and further k-points of its own for the field's response): 4.2 min on 16 vCPUs (Intel Xeon)"}], "meta-GGAs": [{"method": "r²SCAN", "program": "dft", "structure_from": "r²SCAN", "calculation": "the dielectric response", "qualified_as": {"refractive index": "of the electrons alone, at long wavelengths", "birefringence": "of the electrons alone, at long wavelengths; in size"}, "values": {"static permittivity": 34.3, "electronic permittivity": 5.16, "refractive index": 2.27, "birefringence": 0.105}, "details": {"static permittivity": "a mean over directions, with 36.2 along a, 37.5 across it in the plane of a and b, and 29.2 normal to that of the calculated P2_1/c cell", "electronic permittivity": "a mean over directions, with 5.05 along a, 5.38 across it in the plane of a and b, and 5.04 normal to that of the calculated P2_1/c cell", "refractive index": "a mean over directions, with 2.25 along a, 2.32 across it in the plane of a and b, and 2.24 normal to that of the calculated P2_1/c cell"}, "vCPU_hours": 1.2, "longest_run": "r²SCAN DFPT Γ-point phonons, permittivity and Born charges with their ground state (48 atoms, 18 k-points, 18-point k-mesh for the density and further k-points of its own for the field's response): 4.4 min on 16 vCPUs (AMD EPYC)"}, {"method": "r²SCAN", "program": "dft", "structure_from": "r²SCAN+rVV10", "calculation": "the dielectric response", "qualified_as": {"refractive index": "of the electrons alone, at long wavelengths", "birefringence": "of the electrons alone, at long wavelengths; in size"}, "values": {"electronic permittivity": 5.2, "refractive index": 2.28, "birefringence": 0.101}, "details": {"electronic permittivity": "a mean over directions, with 5.1 along a, 5.42 across it in the plane of a and b, and 5.09 normal to that of the calculated P2_1/c cell", "refractive index": "a mean over directions, with 2.26 along a, 2.33 across it in the plane of a and b, and 2.26 normal to that of the calculated P2_1/c cell"}, "vCPU_hours": 5.2, "longest_run": "r²SCAN+rVV10 finite-difference Γ-point phonons with their ground state (48 atoms, 18 k-points): 19 min on 16 vCPUs (Intel Xeon)", "time_is_shared_with": ["r²SCAN+rVV10"]}, {"method": "r²SCAN", "program": "dft", "structure_from": "r²SCAN+D4", "calculation": "the dielectric response", "qualified_as": {"refractive index": "of the electrons alone, at long wavelengths", "birefringence": "of the electrons alone, at long wavelengths; in size"}, "values": {"electronic permittivity": 5.18, "refractive index": 2.28, "birefringence": 0.104}, "details": {"electronic permittivity": "a mean over directions, with 5.07 along a, 5.4 across it in the plane of a and b, and 5.06 normal to that of the calculated P2_1/c cell", "refractive index": "a mean over directions, with 2.25 along a, 2.32 across it in the plane of a and b, and 2.25 normal to that of the calculated P2_1/c cell"}, "vCPU_hours": 2.0, "longest_run": "r²SCAN+D4 finite-difference Γ-point phonons with their ground state (48 atoms, 18 k-points): 6.7 min on 16 vCPUs (AMD EPYC)", "time_is_shared_with": ["r²SCAN+D4"]}, {"method": "r²SCAN+D3", "program": "dft", "structure_from": "r²SCAN+D3", "calculation": "the dielectric response", "qualified_as": {"refractive index": "of the electrons alone, at long wavelengths", "birefringence": "of the electrons alone, at long wavelengths; in size"}, "caution": "Some of these results are doubtful; see the notes after them.", "values": {"static permittivity": 33.5, "electronic permittivity": 5.19, "refractive index": 2.28, "birefringence": 0.102}, "details": {"static permittivity": "a mean over directions, with 35.1 along a, 36.7 across it in the plane of a and b, and 28.6 normal to that of the calculated P2_1/c cell", "electronic permittivity": "a mean over directions, with 5.09 along a, 5.41 across it in the plane of a and b, and 5.08 normal to that of the calculated P2_1/c cell", "refractive index": "a mean over directions, with 2.26 along a, 2.33 across it in the plane of a and b, and 2.25 normal to that of the calculated P2_1/c cell"}, "vCPU_hours": 0.53, "longest_run": "r²SCAN+D3 DFPT Γ-point phonons, permittivity and Born charges with their ground state (48 atoms, 18 k-points, 18-point k-mesh for the density and further k-points of its own for the field's response): 2.0 min on 16 vCPUs (AMD EPYC)"}, {"method": "r²SCAN+D4", "program": "dft", "structure_from": "r²SCAN+D4", "calculation": "the dielectric response", "values": {"static permittivity": 33.8}, "details": {"static permittivity": "a mean over directions, with 35.4 along a, 37 across it in the plane of a and b, and 28.9 normal to that of the calculated P2_1/c cell"}, "vCPU_hours": 2.0, "longest_run": "r²SCAN+D4 finite-difference Γ-point phonons with their ground state (48 atoms, 18 k-points): 6.7 min on 16 vCPUs (AMD EPYC)", "time_is_shared_with": ["r²SCAN"]}, {"method": "r²SCAN+rVV10", "program": "dft", "structure_from": "r²SCAN+rVV10", "calculation": "the dielectric response", "values": {"static permittivity": 33.3}, "details": {"static permittivity": "a mean over directions, with 34.8 along a, 36.5 across it in the plane of a and b, and 28.6 normal to that of the calculated P2_1/c cell"}, "vCPU_hours": 5.2, "longest_run": "r²SCAN+rVV10 finite-difference Γ-point phonons with their ground state (48 atoms, 18 k-points): 19 min on 16 vCPUs (Intel Xeon)", "time_is_shared_with": ["r²SCAN"]}], "hybrid functionals": [{"method": "B3LYP", "program": "dft", "structure_from": "B3LYP", "calculation": "the dielectric response", "qualified_as": {"refractive index": "of the electrons alone, at long wavelengths", "birefringence": "of the electrons alone, at long wavelengths; in size"}, "caution": "Some of these results are doubtful; see the notes after them.", "values": {"static permittivity": 36.9, "electronic permittivity": 4.74, "refractive index": 2.18, "birefringence": 0.107}, "details": {"static permittivity": "a mean over directions, with 39.8 along a, 40.3 across it in the plane of a and b, and 30.6 normal to that of the calculated P2_1/c cell", "electronic permittivity": "a mean over directions, with 4.64 along a, 4.94 across it in the plane of a and b, and 4.63 normal to that of the calculated P2_1/c cell", "refractive index": "a mean over directions, with 2.15 along a, 2.22 across it in the plane of a and b, and 2.15 normal to that of the calculated P2_1/c cell"}, "vCPU_hours": 84, "longest_run": "B3LYP DFPT Γ-point phonons with their ground state (48 atoms, 8 k-points): 2.5 h on 32 vCPUs (Intel Xeon)"}, {"method": "HSE06", "program": "dft", "structure_from": "HSE06", "calculation": "the dielectric response", "qualified_as": {"refractive index": "of the electrons alone, at long wavelengths", "birefringence": "of the electrons alone, at long wavelengths; in size"}, "caution": "Some of these results are doubtful; see the notes after them.", "values": {"static permittivity": 35.0, "electronic permittivity": 4.73, "refractive index": 2.17, "birefringence": 0.096}, "details": {"static permittivity": "a mean over directions, with 37.5 along a, 37.6 across it in the plane of a and b, and 30 normal to that of the calculated P2_1/c cell", "electronic permittivity": "a mean over directions, with 4.64 along a, 4.92 across it in the plane of a and b, and 4.63 normal to that of the calculated P2_1/c cell", "refractive index": "a mean over directions, with 2.15 along a, 2.22 across it in the plane of a and b, and 2.15 normal to that of the calculated P2_1/c cell"}, "vCPU_hours": 22, "longest_run": "HSE06 DFPT Γ-point phonons with their ground state (48 atoms, 8 k-points): 25 min on 32 vCPUs (AMD EPYC)"}, {"method": "HSE06+D3", "program": "dft", "structure_from": "HSE06+D3", "calculation": "the dielectric response", "qualified_as": {"refractive index": "of the electrons alone, at long wavelengths", "birefringence": "of the electrons alone, at long wavelengths; in size"}, "caution": "Some of these results are doubtful; see the notes after them.", "values": {"static permittivity": 32.8, "electronic permittivity": 4.82, "refractive index": 2.19, "birefringence": 0.0893}, "details": {"static permittivity": "a mean over directions, with 34.6 along a, 35.4 across it in the plane of a and b, and 28.5 normal to that of the calculated P2_1/c cell", "electronic permittivity": "a mean over directions, with 4.72 along a, 5.01 across it in the plane of a and b, and 4.73 normal to that of the calculated P2_1/c cell", "refractive index": "a mean over directions, with 2.17 along a, 2.24 across it in the plane of a and b, and 2.17 normal to that of the calculated P2_1/c cell"}, "vCPU_hours": 21, "longest_run": "HSE06 DFPT permittivity and Born charges with their ground state (48 atoms, 6 k-points): 27 min on 16 vCPUs (Intel Xeon)"}, {"method": "HSEsol", "program": "dft", "structure_from": "HSEsol", "calculation": "the dielectric response", "qualified_as": {"refractive index": "of the electrons alone, at long wavelengths", "birefringence": "of the electrons alone, at long wavelengths; in size"}, "caution": "Some of these results are doubtful; see the notes after them.", "values": {"static permittivity": 33.0, "electronic permittivity": 4.83, "refractive index": 2.2, "birefringence": 0.0898}, "details": {"static permittivity": "a mean over directions, with 34.7 along a, 35.4 across it in the plane of a and b, and 28.8 normal to that of the calculated P2_1/c cell", "electronic permittivity": "a mean over directions, with 4.74 along a, 5.02 across it in the plane of a and b, and 4.73 normal to that of the calculated P2_1/c cell", "refractive index": "a mean over directions, with 2.18 along a, 2.24 across it in the plane of a and b, and 2.18 normal to that of the calculated P2_1/c cell"}, "vCPU_hours": 56, "longest_run": "HSEsol DFPT Γ-point phonons with their ground state (48 atoms, 8 k-points): 94 min on 32 vCPUs (AMD EPYC)"}, {"method": "PBE0", "program": "dft", "structure_from": "PBE0", "calculation": "the dielectric response", "qualified_as": {"refractive index": "of the electrons alone, at long wavelengths", "birefringence": "of the electrons alone, at long wavelengths; in size"}, "caution": "Some of these results are doubtful; see the notes after them.", "values": {"static permittivity": 34.8, "electronic permittivity": 4.7, "refractive index": 2.17, "birefringence": 0.0943}, "details": {"static permittivity": "a mean over directions, with 37.4 along a, 37.4 across it in the plane of a and b, and 29.8 normal to that of the calculated P2_1/c cell", "electronic permittivity": "a mean over directions, with 4.61 along a, 4.89 across it in the plane of a and b, and 4.61 normal to that of the calculated P2_1/c cell", "refractive index": "a mean over directions, with 2.15 along a, 2.21 across it in the plane of a and b, and 2.15 normal to that of the calculated P2_1/c cell"}, "vCPU_hours": 78, "longest_run": "PBE0 DFPT Γ-point phonons with their ground state (48 atoms, 8 k-points): 2.3 h on 32 vCPUs (Intel Xeon)"}, {"method": "r²SCAN0", "program": "dft", "structure_from": "r²SCAN0", "calculation": "the dielectric response", "qualified_as": {"refractive index": "of the electrons alone, at long wavelengths", "birefringence": "of the electrons alone, at long wavelengths; in size"}, "caution": "Some of these results are doubtful; see the notes after them.", "values": {"static permittivity": 32.8, "electronic permittivity": 4.55, "refractive index": 2.13, "birefringence": 0.0862}, "details": {"static permittivity": "a mean over directions, with 34.8 along a, 35.2 across it in the plane of a and b, and 28.4 normal to that of the calculated P2_1/c cell", "electronic permittivity": "a mean over directions, with 4.46 along a, 4.73 across it in the plane of a and b, and 4.47 normal to that of the calculated P2_1/c cell", "refractive index": "a mean over directions, with 2.11 along a, 2.17 across it in the plane of a and b, and 2.11 normal to that of the calculated P2_1/c cell"}, "vCPU_hours": 49, "longest_run": "r²SCAN0 DFPT Γ-point phonons with their ground state (48 atoms, 8 k-points): 84 min on 32 vCPUs (AMD EPYC)"}, {"method": "r²SCANh", "program": "dft", "structure_from": "r²SCANh", "calculation": "the dielectric response", "qualified_as": {"refractive index": "of the electrons alone, at long wavelengths", "birefringence": "of the electrons alone, at long wavelengths; in size"}, "caution": "Some of these results are doubtful; see the notes after them.", "values": {"static permittivity": 33.6, "electronic permittivity": 4.87, "refractive index": 2.21, "birefringence": 0.0982}, "details": {"static permittivity": "a mean over directions, with 35.6 along a, 36.4 across it in the plane of a and b, and 28.8 normal to that of the calculated P2_1/c cell", "electronic permittivity": "a mean over directions, with 4.77 along a, 5.08 across it in the plane of a and b, and 4.77 normal to that of the calculated P2_1/c cell", "refractive index": "a mean over directions, with 2.18 along a, 2.25 across it in the plane of a and b, and 2.18 normal to that of the calculated P2_1/c cell"}, "vCPU_hours": 111, "longest_run": "r²SCANh DFPT Γ-point phonons with their ground state (48 atoms, 8 k-points): 3.3 h on 32 vCPUs (Intel Xeon)"}]}, "notes_on_the_results": {"notes_on_several_methods": [{"methods": ["LDA", "BLYP", "PBEsol", "revPBE", "RPBE", "revPBE+D3", "r²SCAN, on the structure from r²SCAN", "r²SCAN+D3"], "note": "The k-mesh may be coarse for the vibrations. It wasn't refined further, since a small error in their forces would change the static permittivity by under 4%."}, {"methods": ["B3LYP", "HSE06", "HSE06+D3", "HSEsol", "PBE0", "r²SCAN0", "r²SCANh"], "note": "The field's k-mesh was a little too coarse. So the response is corrected by two thirds of the change that r²SCAN shows from that mesh to a converged one, since HSE06's electronic permittivity changed by about that share in our tests."}]}}